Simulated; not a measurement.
{"material": "amorphous Hf₁O₁.₂₂N₀.₅₂ on 4H-SiC", "family": "amorphous insulators on GaN and silicon carbide", "design": {"channel": "4H-SiC", "host": "Hf", "guest": "Hf", "share": 0.2, "nitrogen": 0.3}, "what": "one cell of amorphous Hf₁O₁.₂₂N₀.₅₂", "formula": "Hf38N20O46", "method": "Quenched from the melt with the learned potential PET-MAD, which also gave the vibrations, and relaxed with its cell in r²SCAN (our DFT code). The gap with vibrations is from one snapshot, so its difference from the gap at rest is noisy. A gap is at Γ. It passes over one filled level for every 20 anions, and up to as many empty ones that are spread over fewer than ten atoms. The optical permittivity is from r²SCAN in VASP.", "check_against_measurements": {"summary": "Barriers for holes were compared with 18 photoemission values from three groups, mostly of simple oxides on GaN. A change of insulator within one group's values was 0.63 eV off, against 1.03 eV for predicting no change, but among the metal oxides alone it was hardly better than predicting no change. Barriers for electrons failed the same check (1.6 eV off, no better than no change), and oxynitrides, the interface's own dipole and the other properties are unchecked.", "properties": {"barrier for holes": {"bar": "missed, with an error in a change of 0.63 eV, where 0.5 was allowed and predicting no change gives 1.03", "least_change_taken_as_resolved": "0.65 eV"}}, "failed": {"barrier for electrons": "an error in a change of 1.63 eV, against a bar of 0.50 and 1.60 for predicting no change"}}, "known_limit": "Against 12 measured cases on GaN and SiC, ten of this method's conduction edges were within about 0.8 eV, as often high as low. MgO's was about 3 eV too low, and that of an oxide of Al and Ti 1.5 eV too high. So a change in the barrier for electrons between insulators was no better than predicting none.", "caveats": ["By our own rule, a cell is partly crystallised if its cations' strongest Bragg peak is over half a perfect crystal's. Glassy ones have 0.15 to 0.4 of it, and some lie between.", "The hybrid's gaps of these glasses can miss those of real films by about 2 eV either way. Silica's is 9.9 eV against a measured 8.9 (Afanas'ev and Stesmans, 2000), and MgO's barriers on GaN are 2.3 eV for holes and 0.1 for electrons, against a measured 1.2 and 2.8 (Supardan and colleagues, 2019)."], "quench_ps": 14.1, "partly_crystallised": false, "density_g_cm3": 9.3, "optical_permittivity_zz": 4.964, "gap_ev": {"r2scan": 3.318, "hse06": 4.116, "dielectric_dependent_pbe0": 4.483, "dielectric_dependent_pbe0_with_vibrations": 4.345}, "cations": {"Hf": {"anions_around": 5.921, "median_bond_angstrom": 2.116}}, "largest_force_left_ev_angstrom": 0.052, "structure_from_learned_potential": {"lattice_angstrom": [[11.155, 0.0, 0.0], [0.0, 11.155, 0.0], [0.0, 0.0, 11.155]], "sites_fractional": [["N", 0.0832, 0.7461, 0.2423], ["O", 0.924, 0.6344, 0.8502], ["Hf", 0.9594, 0.7553, 0.5333], ["O", 0.8509, 0.4282, 0.8866], ["Hf", 0.241, 0.7321, 0.6665], ["Hf", 0.0161, 0.5041, 0.7461], ["O", 0.7314, 0.5649, 0.6939], ["N", 0.5428, 0.752, 0.3966], ["Hf", 0.0007, 0.9325, 0.2554], ["O", 0.9521, 0.301, 0.4189], ["O", 0.4372, 0.0627, 0.5527], ["O", 0.1433, 0.6924, 0.4806], ["Hf", 0.1964, 0.2487, 0.8747], ["O", 0.2399, 0.9084, 0.7772], ["O", 0.8576, 0.8262, 0.2043], ["Hf", 0.5955, 0.3462, 0.4018], ["Hf", 0.6877, 0.4738, 0.1514], ["N", 0.2431, 0.0976, 0.9815], ["Hf", 0.3602, 0.3625, 0.2102], ["O", 0.0239, 0.8915, 0.4301], ["Hf", 0.4359, 0.4617, 0.9202], ["O", 0.7655, 0.4223, 0.324], ["Hf", 0.4509, 0.8758, 0.1905], ["Hf", 0.2153, 0.836, 0.371], ["O", 0.967, 0.5728, 0.5859], ["Hf", 0.9245, 0.6475, 0.2453], ["O", 0.6361, 0.7241, 0.8574], ["O", 0.3267, 0.7449, 0.2465], ["Hf", 0.7436, 0.5823, 0.8715], ["O", 0.3243, 0.3556, 0.8049], ["N", 0.2952, 0.8626, 0.547], ["Hf", 0.1444, 0.1292, 0.1429], ["O", 0.3521, 0.3502, 0.035], ["Hf", 0.4539, 0.5947, 0.3677], ["O", 0.1888, 0.5545, 0.7107], ["N", 0.8091, 0.3318, 0.1093], ["Hf", 0.8567, 0.251, 0.2763], ["Hf", 0.271, 0.0406, 0.66], ["O", 0.4709, 0.2304, 0.3118], ["N", 0.2321, 0.2396, 0.2527], ["O", 0.2049, 0.11, 0.4955], ["Hf", 0.0743, 0.2263, 0.5599], ["Hf", 0.4679, 0.8849, 0.5078], ["N", 0.1837, 0.3781, 0.5277], ["Hf", 0.6753, 0.6909, 0.5148], ["O", 0.6973, 0.1929, 0.3271], ["N", 0.4364, 0.0556, 0.1493], ["Hf", 0.9354, 0.8107, 0.8048], ["N", 0.5947, 0.5283, 0.4831], ["O", 0.6732, 0.0662, 0.6736], ["N", 0.1854, 0.9897, 0.267], ["N", 0.62, 0.4656, 0.9728], ["Hf", 0.8979, 0.0464, 0.9616], ["Hf", 0.1685, 0.5208, 0.4165], ["O", 0.0383, 0.9758, 0.073], ["O", 0.5858, 0.8182, 0.628], ["N", 0.8393, 0.1788, 0.8586], ["O", 0.0392, 0.538, 0.1114], ["O", 0.9695, 0.1163, 0.2436], ["Hf", 0.8125, 0.2089, 0.6793], ["N", 0.2749, 0.515, 0.2666], ["O", 0.1525, 0.7474, 0.9874], ["N", 0.1534, 0.1722, 0.7207], ["Hf", 0.3212, 0.4303, 0.6347], ["Hf", 0.7089, 0.2874, 0.9327], ["N", 0.6374, 0.2938, 0.7638], ["O", 0.5664, 0.7755, 0.0855], ["O", 0.3941, 0.9429, 0.3524], ["O", 0.6227, 0.9434, 0.2315], ["O", 0.3777, 0.6114, 0.994], ["Hf", 0.9698, 0.398, 0.0198], ["N", 0.8278, 0.8177, 0.6593], ["Hf", 0.6803, 0.8995, 0.7594], ["Hf", 0.3174, 0.1137, 0.3527], ["O", 0.0221, 0.9632, 0.8505], ["Hf", 0.5237, 0.1771, 0.672], ["N", 0.8315, 0.6718, 0.4169], ["Hf", 0.1751, 0.9186, 0.9462], ["O", 0.7655, 0.0498, 0.0964], ["O", 0.0904, 0.4034, 0.8799], ["O", 0.9283, 0.1213, 0.5873], ["Hf", 0.8733, 0.455, 0.4806], ["O", 0.0463, 0.2346, 0.0258], ["O", 0.7335, 0.3323, 0.5422], ["Hf", 0.7251, 0.8651, 0.0945], ["O", 0.7895, 0.6144, 0.1141], ["O", 0.537, 0.9388, 0.8752], ["O", 0.3838, 0.7281, 0.7669], ["N", 0.8005, 0.892, 0.9178], ["Hf", 0.6024, 0.1169, 0.1839], ["O", 0.3951, 0.1216, 0.7817], ["N", 0.4762, 0.323, 0.564], ["Hf", 0.4275, 0.0608, 0.9667], ["O", 0.0663, 0.7704, 0.6896], ["O", 0.3415, 0.5736, 0.5121], ["Hf", 0.1937, 0.6498, 0.132], ["O", 0.9443, 0.3559, 0.6546], ["O", 0.4713, 0.5117, 0.7456], ["N", 0.5298, 0.4572, 0.2543], ["Hf", 0.4653, 0.7601, 0.9155], ["O", 0.9987, 0.5137, 0.3494], ["O", 0.5768, 0.182, 0.0083], ["Hf", 0.6043, 0.4408, 0.6531], ["O", 0.3595, 0.8806, 0.0136]]}, "structure_after_r2scan": {"lattice_angstrom": [[11.109, 0.079, 0.148], [0.079, 11.363, -0.035], [0.148, -0.035, 11.034]], "sites_fractional": [["N", 0.0808, 0.75, 0.2379], ["O", 0.9237, 0.6318, 0.8523], ["Hf", 0.9627, 0.7493, 0.5322], ["O", 0.8501, 0.4286, 0.884], ["Hf", 0.2464, 0.7069, 0.6499], ["Hf", 0.0069, 0.4968, 0.7446], ["O", 0.7377, 0.5549, 0.697], ["N", 0.5405, 0.745, 0.3935], ["Hf", 0.9969, 0.9305, 0.2559], ["O", 0.9555, 0.3031, 0.4132], ["O", 0.4463, 0.0514, 0.5674], ["O", 0.1461, 0.6916, 0.4724], ["Hf", 0.1966, 0.2528, 0.8787], ["O", 0.257, 0.9301, 0.7922], ["O", 0.8551, 0.8231, 0.2016], ["Hf", 0.5937, 0.3427, 0.4051], ["Hf", 0.6864, 0.4726, 0.1536], ["N", 0.2391, 0.103, 0.9877], ["Hf", 0.3562, 0.3641, 0.2163], ["O", 0.0217, 0.8878, 0.431], ["Hf", 0.4332, 0.4688, 0.9235], ["O", 0.7643, 0.4224, 0.3255], ["Hf", 0.449, 0.875, 0.1905], ["Hf", 0.2132, 0.8408, 0.3725], ["O", 0.9771, 0.5661, 0.5775], ["Hf", 0.9272, 0.6488, 0.2388], ["O", 0.6327, 0.7221, 0.8505], ["O", 0.3236, 0.7474, 0.2434], ["Hf", 0.7422, 0.5839, 0.878], ["O", 0.3229, 0.3613, 0.8122], ["N", 0.2921, 0.8573, 0.5508], ["Hf", 0.1345, 0.1347, 0.1486], ["O", 0.3489, 0.361, 0.0407], ["Hf", 0.45, 0.5915, 0.3718], ["O", 0.1829, 0.543, 0.7117], ["N", 0.805, 0.3324, 0.1079], ["Hf", 0.8548, 0.2526, 0.2748], ["Hf", 0.2761, 0.0455, 0.6647], ["O", 0.4704, 0.2281, 0.3117], ["N", 0.2293, 0.2394, 0.2558], ["O", 0.2141, 0.1066, 0.4941], ["Hf", 0.082, 0.2251, 0.553], ["Hf", 0.4646, 0.8804, 0.5094], ["N", 0.1873, 0.3752, 0.5208], ["Hf", 0.6734, 0.6872, 0.5101], ["O", 0.6959, 0.1948, 0.3271], ["N", 0.4314, 0.0553, 0.155], ["Hf", 0.9443, 0.8045, 0.8077], ["N", 0.5905, 0.5278, 0.4871], ["O", 0.6821, 0.0656, 0.6727], ["N", 0.1812, 0.9897, 0.2632], ["N", 0.6182, 0.4676, 0.9744], ["Hf", 0.8951, 0.0427, 0.9555], ["Hf", 0.1609, 0.519, 0.417], ["O", 0.0307, 0.984, 0.0726], ["O", 0.5937, 0.8194, 0.6217], ["N", 0.8422, 0.1796, 0.8574], ["O", 0.0471, 0.5455, 0.1064], ["O", 0.9607, 0.112, 0.2511], ["Hf", 0.8163, 0.2086, 0.6757], ["N", 0.2777, 0.5194, 0.2718], ["O", 0.1509, 0.7544, 0.9839], ["N", 0.1584, 0.1834, 0.7186], ["Hf", 0.3173, 0.4199, 0.6368], ["Hf", 0.7092, 0.2862, 0.9335], ["N", 0.6384, 0.2926, 0.7654], ["O", 0.5685, 0.7819, 0.0804], ["O", 0.3889, 0.9384, 0.3562], ["O", 0.6182, 0.9465, 0.2346], ["O", 0.3756, 0.6205, 0.9947], ["Hf", 0.9672, 0.4088, 0.0212], ["N", 0.8369, 0.8122, 0.6632], ["Hf", 0.6865, 0.8996, 0.754], ["Hf", 0.3206, 0.1109, 0.3394], ["O", 0.0243, 0.9589, 0.8474], ["Hf", 0.5294, 0.1758, 0.676], ["N", 0.8346, 0.6697, 0.4159], ["Hf", 0.1746, 0.9244, 0.9513], ["O", 0.7628, 0.05, 0.0949], ["O", 0.0857, 0.4015, 0.8778], ["O", 0.9358, 0.1231, 0.5816], ["Hf", 0.874, 0.4522, 0.4782], ["O", 0.0477, 0.2526, 0.0409], ["O", 0.7343, 0.332, 0.542], ["Hf", 0.7241, 0.8707, 0.0958], ["O", 0.7959, 0.6032, 0.1054], ["O", 0.534, 0.9397, 0.8672], ["O", 0.3781, 0.7293, 0.7616], ["N", 0.7998, 0.8909, 0.9149], ["Hf", 0.5978, 0.1178, 0.1862], ["O", 0.395, 0.1355, 0.7893], ["N", 0.4795, 0.318, 0.5664], ["Hf", 0.4233, 0.0608, 0.9676], ["O", 0.0769, 0.764, 0.688], ["O", 0.3358, 0.5719, 0.524], ["Hf", 0.1978, 0.6552, 0.1262], ["O", 0.9429, 0.3539, 0.6503], ["O", 0.4675, 0.511, 0.7465], ["N", 0.5265, 0.4517, 0.2605], ["Hf", 0.4621, 0.7666, 0.9073], ["O", 0.998, 0.5115, 0.3406], ["O", 0.5746, 0.181, 0.0103], ["Hf", 0.6064, 0.4408, 0.6574], ["O", 0.3588, 0.8853, 0.017]]}, "run_times": ["r²SCAN and HSE06 on the channel's crystal in our DFT code (8 atoms): 8 s on 16 vCPUs (Intel Xeon).", "melt, quench and vibrations of the glass with PET-MAD, 6 runs (104 atoms): 945 to 2,884 s each on 4 vCPUs (AMD EPYC, Intel Xeon).", "r²SCAN relaxation of the glass in our DFT code, 6 runs (104 atoms): 218 to 362 s each on 16 vCPUs (AMD EPYC, Intel Xeon).", "levels of the glass in our DFT code, once with HSE06 and twice with dielectric-dependent PBE0, 6 runs (104 atoms): 527 to 971 s each on 16 vCPUs (AMD EPYC, Intel Xeon).", "melt and quench of the insulator on the channel with PET-MAD, 10 runs (277 atoms): 657 to 1,620 s each on 16 vCPUs (AMD EPYC, Intel Xeon).", "r²SCAN relaxation of the stack in our DFT code, 10 runs (373 atoms): 252 to 827 s each on 16 vCPUs (AMD EPYC, Intel Xeon)."]}